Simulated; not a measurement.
{"formula": "Pd8ZnP2", "space_group": "C2/m", "property": "orbital make-up of the electronic states", "method": {"name": "r²SCAN, with Löwdin's projections of the states", "program": "our DFT code", "known_error": "In our tests on 61 crystals, our DFT code and VASP agreed within 0.05 eV on a centre and 1 point on a share nine times in ten, but another choice of orbitals often changes a share by 10 to 60% of itself, and typically moves a centre by 0.1 eV, or by 0.3 for an early metal's d and 0.7 for a metal's p."}, "notes": ["Our DFT code projects the states on free atoms' orbitals, made orthogonal by Löwdin's method, and our own script averages over energy, so counts and shares are approximate.", "A shell's centre is the mean energy of the middle 80% of its filled states, over all its element's atoms, and its marks are the means around their 10% and 90% points. Its count includes its share of the bonds, so a formally empty shell has one too.", "In our tests against measurement (in arXiv:1505.05245 and arXiv:2007.11150), r²SCAN put the d states of Zn and Cd 1.6 to 3.2 eV too high.", "Energies are from the Fermi level, and states are counted down to −12 eV, or −17 for Zn 3d and P 3p. A shell may have gaps between its marks, so its centre is a mean and needn't be a level. Weight in a distant band can pull a mark far out, and the centre too.", "Densities of states are of both spins, and are converged to about 5%, except beside narrow peaks and in dips. Those at the Fermi level are averaged over about 0.1 eV, so beside a steep edge they take in its tail.", "The rest of the states lies in shells that aren't named, such as most elements' outer s, or in no orbital, as between the atoms. Most metals' empty p shells aren't projected on, so their neighbours' counts and shares take in part of that weight."], "values": {"filled_shells": {"Pd 4d": {"electrons_per_atom": 9.3, "centre_eV": -3.09, "lower_mark_eV": -5.4, "upper_mark_eV": -1.3}, "Zn 3d": {"electrons_per_atom": 10.0, "centre_eV": -7.03, "lower_mark_eV": -7.2, "upper_mark_eV": -6.5}, "P 3p": {"electrons_per_atom": 3.4, "centre_eV": -5.56, "lower_mark_eV": -7.2, "upper_mark_eV": -1.1}}, "states_at_the_fermi_level_per_eV_per_atom": 0.32, "mean_states_per_eV_per_atom_in_ranges_from_the_fermi_level": {"−1.5 to 0 eV": 0.74, "−0.3 to 0 eV": 0.34, "0 to 0.3 eV": 0.3, "0 to 1.5 eV": 0.33}, "shares_at_the_fermi_level_percent": {"Pd 4d": 52, "P 3p": 20, "the rest": 27}, "states_at_the_fermi_level_per_eV_per_atom_of_its_element": {"Pd 4d": 0.23, "Zn 3d": 0.007, "P 3p": 0.36}}, "structure": {"cell": {"a": 7.265, "b": 10.614, "c": 4.358, "beta": 105.1}, "sites": [["Pd", "4g", 0, 0.243, 0], ["Pd", "4i", 0.3772, 0, 0.1856], ["Pd", "8j", 0.1954, 0.129, 0.59], ["Zn", "2a", 0, 0, 0], ["P", "4h", 0, 0.3219, 0.5]], "relaxed_in": "r²SCAN", "starting_structure": "a calculated one from the Alexandria database"}, "ground_state": {"method": "r²SCAN", "program": "our DFT code", "energy_above_hull_meV_per_atom": 29, "magnetic_order": "none"}, "notes_on_the_results": {"notes": ["Within 1.5 eV of the Fermi level the density of states, per eV and atom and averaged over about 0.1 eV, is highest (1.42) at the lower end of that range. Within 1.5 eV of the Fermi level it is lowest (0.28) at the upper end of that range."]}, "run_times": {"this_property": ["Our DFT code, r²SCAN single point with density of states (11 atoms, 324 k-points, 1,936-point k-mesh for the density of states): 43 s on 16 vCPUs (AMD EPYC)."]}}